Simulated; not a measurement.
{"formula": "La2NiMnO6", "space_group": "Fm-3m", "property": "magnetic ordering temperature, exchange couplings and magnons", "method": {"name": "r²SCAN linear response, with a classical Monte Carlo", "program": "The DFT code and UppASD 6.0.2"}, "notes": ["The spins are turned slightly, with all the electrons free to relax, and the energy is mapped on E = −Σ J e·e over pairs of unit vectors, so a positive J favours parallel spins.", "The magnons are from linear spin-wave theory without anisotropy.", "The response leaves out the U with which the crystal was relaxed.", "The Curie–Weiss temperature is much rougher than an ordering temperature, and can have the wrong sign where couplings compete.", "A coupling's neighbours are the number of such pairs that an atom of its first site has, on average.", "The remaining notes are on the crystal's structure and ground state.", "In our tests on oxides, the gap in r²SCAN with a U missed measured ones by 0.5 eV on average, and was about as often too wide as too narrow.", "r²SCAN+U can choose the wrong magnetic order, or give one to a crystal that really has none."], "caution": "The crystal's structure or ground state is in some doubt; see the notes after the results.", "structure": {"cell": {"a": 7.716}, "sites": [["La", "8c", 0.25, 0.25, 0.25], ["Ni", "4a", 0, 0, 0], ["Mn", "4b", 0.5, 0.5, 0.5], ["O", "24e", 0.2564, 0, 0]], "relaxed_in": "r²SCAN+U (U = 2.4 eV on Ni and 1.7 eV on Mn)", "starting_structure": "a calculated one from the Open Quantum Materials Database"}, "values": {"curie_temperature_K": 315, "mean_field_temperature_K": 526, "curie_weiss_temperature_K": 461, "model_keeps_the_order": true, "magnon_bandwidth_meV": 295, "spin_wave_stiffness_meV_Å2": 113, "exchange_stiffness_pJ_per_m": 2.0, "mean_spins_with_what_they_induce_μB": {"Ni": 1.78, "Mn": 3.22}, "chief_couplings": [{"pair": "Ni–Mn", "distance_Å": 3.86, "neighbours": 6, "J_meV": 28.1}, {"pair": "Ni–Ni", "distance_Å": 5.46, "neighbours": 12, "J_meV": -0.5}, {"pair": "Ni–Ni", "distance_Å": 7.72, "neighbours": 6, "J_meV": -8.0}, {"pair": "Mn–Mn", "distance_Å": 5.46, "neighbours": 12, "J_meV": -1.4}]}, "measured": ["Measured on La2NiMnO6 (phase not stated): Curie temperature 285 K (quenched from 1000 C).", "Measured on La2MnNiO6 (B-site ordered perovskite): Curie temperature 280 K.", "Measured on La2NiMnO6 (double perovskite): Curie-Weiss temperature 274 K (ceramic, Curie-Weiss fit)."], "ground_state": {"method": "r²SCAN+U", "program": "dft", "energy_above_hull_meV_per_atom": 34, "magnetic_order": "ferromagnetic"}, "notes_on_the_results": {"notes": ["In this calculation it is an insulator.", "All of one atom's couplings add up to: Ni +116, Mn +154 meV. The model fades them out between 7 and 14 Å, and each sum is of the faded ones, though the chief couplings are given whole.", "In the model this order is stable against every small turn, so no spiral, canting or other order lies lower.", "The response is on a k-mesh of 216 points, with a smearing of 0.05 eV.", "With the same couplings, quantum spins that all had one S would have mean-field and Curie–Weiss temperatures (S + 1)/S times as large as these classical ones. But the model's moments differ in size, and if the real spins do too, no such factor holds.", "For Cr, Mn, Fe and Ni, r²SCAN's couplings are usually too strong (judging by Alaei et al., arXiv:2504.15764). Classical spins order too low, which partly hides that in the temperature.", "The remaining notes are on the crystal's structure and ground state.", "The crystal lies 34 meV per atom above another structure of this formula, one from the Materials Project in space group P2_1/c."]}, "run_times": {"this_property": ["r²SCAN single point (10 atoms, 5×5×5 k-mesh, spin-polarised, light settings): 9 s on 4 vCPUs (Intel Xeon).", "r²SCAN single point with exchange couplings (10 atoms, 6×6×6 k-mesh, spin-polarised): 3.3 min on 4 vCPUs (Intel Xeon).", "UppASD, classical Heisenberg Monte Carlo temperature scan with the model's ground state and spin waves (2 spins and 202 couplings per cell, supercells of some thousands of spins): 2.5 min on 2 vCPUs (AMD EPYC).", "Together these used 19 vCPU-minutes."]}}